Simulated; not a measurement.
{"formula": "CeO2", "space_group": "Fm-3m", "property": "the optical frequencies, with the atoms that move in each", "method": {"name": "lattice dynamics at Γ, starting from the crystal as relaxed in BEEF-vdW", "program": "VASP 6.6.1", "run_in": "BEEF-vdW", "as_run": ["VASP calculated the vibrations at Γ from displacements in BEEF-vdW, for the relaxed crystal."], "in_general": "The harmonic frequencies at the zone centre of the primitive cell are calculated in the ground state's own method and magnetic order, for a metal or an insulator. They leave out the longitudinal shift, anharmonicity and the rest of the zone, so they can't show that a crystal is stable. Against 15 or more crystals' measurements, r²SCAN's and HSE06's highest frequency was typically 2 or 3% off, more if soft. Our DFT code gives the force constants, or VASP the forces on displaced atoms, from which our own scripts take them. The scripts impose the crystal's symmetry and the acoustic sum rule, and find the modes."}, "notes": ["VASP calculated the vibrations at Γ from displacements in BEEF-vdW, for the relaxed crystal."], "structure": {"cell": {"a": 5.503}, "sites": [["Ce", "4a", 0, 0, 0], ["O", "8c", 0.25, 0.25, 0.25]], "relaxed_in": "BEEF-vdW", "starting_structure": "a measured one from the Crystallography Open Database"}, "values": {"lowest_optical_vibration_at_Γ_in_cm⁻¹": 245, "highest_vibration_at_Γ_without_the_longitudinal_shift_in_cm⁻¹": 406}, "notes_on_the_results": {"notes": ["Optical vibrations at Γ in cm⁻¹, each with the element that has the largest share of its kinetic energy: 245 (×3, 81% O), 406 (×3, 100% O). In a polar crystal these are the transverse frequencies.", "Each element's frequency in cm⁻¹, if one of its atoms moved in every primitive cell, all in step, with the other atoms held, as a root mean square over sites and directions: Ce 106 and O 327. That leaves out the forces between an atom and its own copies, the nearest 3.9 Å away, so an atom that moved alone could be far faster. The root mean square of all the frequencies at Γ, with the three acoustic ones as zero, is 274 cm⁻¹."]}, "run_times": {"this_calculation": ["VASP, BEEF-vdW forces in one displaced cell for Γ phonons, 2 runs (3 atoms, 7×7×7 k-mesh): 31 to 41 s each on 16 vCPUs (AMD EPYC)."]}}